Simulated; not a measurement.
{"formula": "ErNiGe", "space_group": "Pnma", "property": "Bader charges", "method": {"name": "r²SCAN, with Bader's analysis of the density", "program": "our DFT code", "known_error": "In our tests on ten compounds of lanthanides with 4f in the core, our DFT code's charge on the lanthanide was 0.03 to 0.08 e higher than VASP's, and no other element's differed by more."}, "notes": ["A Bader charge is not an oxidation state: in a salt it's usually smaller, and in an alloy it also counts how the atoms share the space.", "Our own script averages the atoms' charges, and gives any maximum of the density on a bond between two like atoms of a non-metal or metalloid to those atoms.", "Electrons between the atoms, as in an electride, count as an atom's unless the density has a maximum there.", "The remaining notes are on the crystal's structure and ground state.", "Er is calculated as trivalent, with its 4f electrons held in the core, so their moment and levels are left out. Its PAW file is pslibrary's, regenerated with an added f projector that was set by agreement with VASP."], "caution": "The crystal's structure or ground state is in some doubt; see the notes after the results.", "values": {"mean_charges_e": {"Er": 1.58, "Ni": -0.67, "Ge": -0.91}, "mean_basin_volumes_Å3": {"Er": 15.2, "Ni": 15.9, "Ge": 20.2}}, "structure": {"cell": {"a": 6.819, "b": 4.176, "c": 7.194}, "sites": [["Er", "4c", 0.0078, 0.25, 0.2075], ["Ni", "4c", 0.3085, 0.25, 0.9191], ["Ge", "4c", 0.1985, 0.25, 0.5893]], "relaxed_in": "r²SCAN", "starting_structure": "a calculated one from the Materials Project"}, "ground_state": {"method": "r²SCAN", "program": "our DFT code", "energy_above_hull_meV_per_atom": 0, "magnetic_order_without_4f_moments": "none"}, "notes_on_the_results": {"notes": ["The remaining notes are on the crystal's structure and ground state.", "Learned potentials relaxed some other structures of this formula and put them higher, and DFT didn't calculate them, so one may still be lower."]}, "run_times": {"this_property": ["Our DFT code, r²SCAN single point with Bader charges (12 atoms, 450 k-points): 17 s on 16 vCPUs (AMD EPYC)."]}}